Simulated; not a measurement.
{"material": "amorphous Al₀.₆Si₀.₄O₁.₇ on 4H-SiC", "family": "amorphous insulators on GaN and silicon carbide", "design": {"channel": "4H-SiC", "host": "Al", "guest": "Si", "share": 0.4, "nitrogen": 0}, "what": "one cell of amorphous Al₀.₆Si₀.₄O₁.₇", "formula": "Al26O73Si17", "method": "Quenched from the melt with the learned potential PET-MAD, which also gave the vibrations, and relaxed with its cell in r²SCAN (our DFT code). The gap with vibrations is from one snapshot, so its difference from the gap at rest is noisy. A gap is at Γ. It passes over one filled level for every 20 anions, and up to as many empty ones that are spread over fewer than ten atoms. The optical permittivity is from r²SCAN in VASP.", "check_against_measurements": {"summary": "Barriers for holes were compared with 18 photoemission values from three groups, mostly of simple oxides on GaN. A change of insulator within one group's values was 0.63 eV off, against 1.03 eV for predicting no change, but among the metal oxides alone it was hardly better than predicting no change. Barriers for electrons failed the same check (1.6 eV off, no better than no change), and oxynitrides, the interface's own dipole and the other properties are unchecked.", "properties": {"barrier for holes": {"bar": "missed, with an error in a change of 0.63 eV, where 0.5 was allowed and predicting no change gives 1.03", "least_change_taken_as_resolved": "0.65 eV"}}, "failed": {"barrier for electrons": "an error in a change of 1.63 eV, against a bar of 0.50 and 1.60 for predicting no change"}}, "caveats": ["The hybrid's gaps of these glasses can miss those of real films by about 2 eV either way. Silica's is 9.9 eV against a measured 8.9 (Afanas'ev and Stesmans, 2000), and MgO's barriers on GaN are 2.3 eV for holes and 0.1 for electrons, against a measured 1.2 and 2.8 (Supardan and colleagues, 2019)."], "caution": "Some of these results are doubtful; see the notes after them.", "quench_ps": 13.8, "partly_crystallised": false, "density_g_cm3": 2.478, "optical_permittivity_zz": 2.345, "gap_ev": {"r2scan": 5.022, "hse06": 6.112, "dielectric_dependent_pbe0": 8.668, "dielectric_dependent_pbe0_with_vibrations": 8.365}, "cations": {"Al": {"anions_around": 4.192, "median_bond_angstrom": 1.789}, "Si": {"anions_around": 4.0, "median_bond_angstrom": 1.618}}, "largest_force_left_ev_angstrom": 0.043, "structure_from_learned_potential": {"lattice_angstrom": [[11.64, 0.0, 0.0], [0.0, 11.64, 0.0], [0.0, 0.0, 11.64]], "sites_fractional": [["O", 0.2405, 0.813, 0.4198], ["O", 0.2096, 0.2966, 0.8443], ["O", 0.5197, 0.3534, 0.0443], ["O", 0.856, 0.1144, 0.0367], ["O", 0.6528, 0.9927, 0.0036], ["O", 0.8634, 0.0256, 0.2546], ["O", 0.9259, 0.8368, 0.4039], ["Si", 0.0253, 0.5041, 0.2946], ["O", 0.6821, 0.1396, 0.1733], ["O", 0.5658, 0.567, 0.4832], ["O", 0.6725, 0.7188, 0.9016], ["O", 0.0557, 0.8838, 0.2037], ["O", 0.6911, 0.3611, 0.8346], ["O", 0.2688, 0.4515, 0.6522], ["Al", 0.0509, 0.2963, 0.5635], ["O", 0.2354, 0.3743, 0.0957], ["Si", 0.1599, 0.5241, 0.607], ["Al", 0.1965, 0.413, 0.9619], ["O", 0.1494, 0.4565, 0.3145], ["O", 0.3179, 0.027, 0.5216], ["O", 0.9914, 0.243, 0.4242], ["Si", 0.2714, 0.1301, 0.5954], ["Si", 0.4993, 0.2532, 0.668], ["Al", 0.4017, 0.5989, 0.9344], ["Si", 0.3667, 0.9676, 0.1531], ["O", 0.7798, 0.6148, 0.1688], ["Al", 0.2429, 0.365, 0.2423], ["O", 0.0789, 0.4955, 0.9221], ["O", 0.4248, 0.8296, 0.1747], ["Al", 0.902, 0.6976, 0.4407], ["Al", 0.9553, 0.6181, 0.7159], ["Al", 0.3178, 0.3855, 0.7731], ["O", 0.8841, 0.2479, 0.2178], ["O", 0.7568, 0.4462, 0.5845], ["Si", 0.1161, 0.1694, 0.3828], ["O", 0.3139, 0.4843, 0.8901], ["Al", 0.3258, 0.9343, 0.4078], ["O", 0.0794, 0.0399, 0.3774], ["O", 0.5725, 0.1475, 0.7157], ["O", 0.5817, 0.4988, 0.26], ["Si", 0.7063, 0.1067, 0.6848], ["O", 0.9595, 0.3132, 0.9527], ["Al", 0.7823, 0.0207, 0.9373], ["O", 0.7577, 0.2858, 0.398], ["O", 0.0079, 0.6421, 0.3303], ["Al", 0.9755, 0.7906, 0.956], ["O", 0.47, 0.8669, 0.3964], ["O", 0.9902, 0.5048, 0.1595], ["O", 0.5315, 0.8803, 0.6922], ["Si", 0.5331, 0.8406, 0.2737], ["Al", 0.3349, 0.697, 0.1316], ["Al", 0.4799, 0.4456, 0.1516], ["Al", 0.7894, 0.7873, 0.8429], ["O", 0.673, 0.5841, 0.719], ["O", 0.0642, 0.4403, 0.5518], ["O", 0.2026, 0.6054, 0.5023], ["O", 0.7697, 0.069, 0.8005], ["Si", 0.5967, 0.6344, 0.8258], ["O", 0.1031, 0.8661, 0.9666], ["O", 0.4207, 0.5779, 0.0948], ["Al", 0.7153, 0.5977, 0.5516], ["Al", 0.2511, 0.8473, 0.9239], ["O", 0.7739, 0.6197, 0.4062], ["O", 0.368, 0.2238, 0.6289], ["O", 0.6451, 0.7622, 0.5411], ["O", 0.8558, 0.8851, 0.9416], ["Al", 0.7563, 0.446, 0.7363], ["Al", 0.4748, 0.507, 0.3719], ["O", 0.3911, 0.7327, 0.5714], ["O", 0.8774, 0.65, 0.5883], ["O", 0.1962, 0.2308, 0.2941], ["O", 0.8593, 0.5207, 0.9823], ["O", 0.6168, 0.9347, 0.2239], ["Si", 0.2949, 0.6979, 0.4686], ["O", 0.2716, 0.9484, 0.0531], ["Al", 0.5182, 0.7172, 0.4673], ["O", 0.467, 0.0533, 0.1144], ["Si", 0.6556, 0.8727, 0.6326], ["O", 0.3183, 0.7241, 0.9814], ["O", 0.9194, 0.4348, 0.352], ["Si", 0.8219, 0.1284, 0.1765], ["O", 0.5929, 0.7223, 0.3052], ["O", 0.3115, 0.9978, 0.2728], ["O", 0.5584, 0.3172, 0.5618], ["Si", 0.1239, 0.1911, 0.7877], ["O", 0.2049, 0.6936, 0.193], ["Si", 0.8919, 0.5833, 0.0999], ["O", 0.3917, 0.6401, 0.3804], ["O", 0.9022, 0.4783, 0.7769], ["Al", 0.1169, 0.9675, 0.0904], ["O", 0.4639, 0.6813, 0.8012], ["Al", 0.5635, 0.3787, 0.9057], ["O", 0.6904, 0.0015, 0.5906], ["O", 0.3887, 0.4128, 0.2796], ["O", 0.0725, 0.1048, 0.1071], ["O", 0.1008, 0.6079, 0.6989], ["O", 0.2065, 0.1045, 0.7141], ["Al", 0.6893, 0.6046, 0.2832], ["Al", 0.9727, 0.9487, 0.3213], ["Si", 0.881, 0.3027, 0.3459], ["Al", 0.7063, 0.3128, 0.534], ["O", 0.7698, 0.213, 0.624], ["Al", 0.9958, 0.1763, 0.0013], ["O", 0.0358, 0.2526, 0.7013], ["O", 0.464, 0.3369, 0.7822], ["Si", 0.9523, 0.4432, 0.9102], ["O", 0.7604, 0.8341, 0.7111], ["O", 0.2978, 0.8591, 0.7873], ["O", 0.5453, 0.5319, 0.9072], ["Si", 0.6058, 0.0342, 0.1238], ["Al", 0.0666, 0.7331, 0.2133], ["O", 0.9691, 0.7052, 0.0841], ["O", 0.1718, 0.2011, 0.5152], ["Al", 0.4105, 0.7996, 0.714], ["O", 0.0626, 0.1162, 0.8825], ["O", 0.9256, 0.7117, 0.8351]]}, "structure_after_r2scan": {"lattice_angstrom": [[11.609, 0.027, -0.128], [0.027, 11.73, -0.095], [-0.128, -0.095, 11.549]], "sites_fractional": [["O", 0.2401, 0.8151, 0.4212], ["O", 0.2125, 0.2969, 0.8425], ["O", 0.5223, 0.3554, 0.0432], ["O", 0.8533, 0.1143, 0.0342], ["O", 0.6523, 0.9872, 0.0054], ["O", 0.8653, 0.0261, 0.252], ["O", 0.9283, 0.8355, 0.3998], ["Si", 0.0244, 0.5034, 0.2954], ["O", 0.681, 0.1373, 0.1747], ["O", 0.5659, 0.5685, 0.485], ["O", 0.6731, 0.7222, 0.9023], ["O", 0.057, 0.8832, 0.2039], ["O", 0.6937, 0.3645, 0.8335], ["O", 0.2708, 0.453, 0.6505], ["Al", 0.0542, 0.3004, 0.5611], ["O", 0.2409, 0.3724, 0.0955], ["Si", 0.1615, 0.5269, 0.6074], ["Al", 0.2007, 0.4119, 0.9611], ["O", 0.1491, 0.4548, 0.3149], ["O", 0.3221, 0.0307, 0.5219], ["O", 0.9925, 0.2451, 0.4214], ["Si", 0.2725, 0.1332, 0.5947], ["Si", 0.5, 0.2567, 0.6678], ["Al", 0.4017, 0.5987, 0.9345], ["Si", 0.3666, 0.9664, 0.1536], ["O", 0.777, 0.6149, 0.1657], ["Al", 0.2432, 0.3637, 0.2432], ["O", 0.0796, 0.4915, 0.9252], ["O", 0.4235, 0.8293, 0.1745], ["Al", 0.9016, 0.6989, 0.4412], ["Al", 0.9572, 0.6153, 0.7176], ["Al", 0.3194, 0.3839, 0.7709], ["O", 0.8826, 0.248, 0.2154], ["O", 0.7552, 0.4456, 0.5838], ["Si", 0.1159, 0.1707, 0.3799], ["O", 0.315, 0.4834, 0.8894], ["Al", 0.3261, 0.9345, 0.4089], ["O", 0.0806, 0.0417, 0.3769], ["O", 0.5702, 0.1491, 0.7147], ["O", 0.5806, 0.4992, 0.2604], ["Si", 0.7028, 0.1059, 0.6838], ["O", 0.956, 0.3121, 0.953], ["Al", 0.7793, 0.0163, 0.9373], ["O", 0.7585, 0.2865, 0.3972], ["O", 0.0083, 0.6407, 0.3326], ["Al", 0.9744, 0.7883, 0.9597], ["O", 0.4703, 0.8661, 0.3983], ["O", 0.9876, 0.5033, 0.1592], ["O", 0.5354, 0.8767, 0.7], ["Si", 0.5331, 0.8401, 0.2752], ["Al", 0.3324, 0.6954, 0.1325], ["Al", 0.4768, 0.4444, 0.1516], ["Al", 0.7902, 0.785, 0.8418], ["O", 0.6742, 0.5858, 0.7207], ["O", 0.0649, 0.4434, 0.55], ["O", 0.2024, 0.6099, 0.5051], ["O", 0.7659, 0.0676, 0.8012], ["Si", 0.5966, 0.6353, 0.8276], ["O", 0.1018, 0.8629, 0.9667], ["O", 0.4186, 0.5769, 0.096], ["Al", 0.7164, 0.5972, 0.5499], ["Al", 0.2492, 0.845, 0.9239], ["O", 0.7734, 0.6213, 0.4047], ["O", 0.3656, 0.2302, 0.6317], ["O", 0.6455, 0.7625, 0.5414], ["O", 0.8561, 0.8836, 0.943], ["Al", 0.7561, 0.449, 0.7364], ["Al", 0.4751, 0.5083, 0.3723], ["O", 0.3928, 0.7351, 0.5725], ["O", 0.8786, 0.6496, 0.5886], ["O", 0.1952, 0.2307, 0.2918], ["O", 0.8584, 0.52, 0.9793], ["O", 0.6172, 0.9327, 0.2271], ["Si", 0.2943, 0.7, 0.4693], ["O", 0.2702, 0.9472, 0.0522], ["Al", 0.5175, 0.7174, 0.4675], ["O", 0.4666, 0.0502, 0.1157], ["Si", 0.6558, 0.872, 0.6345], ["O", 0.3159, 0.722, 0.9813], ["O", 0.9183, 0.4355, 0.3508], ["Si", 0.8215, 0.128, 0.1746], ["O", 0.5901, 0.7208, 0.3044], ["O", 0.3115, 0.9971, 0.2736], ["O", 0.5575, 0.3161, 0.5599], ["Si", 0.1248, 0.1928, 0.7853], ["O", 0.2035, 0.693, 0.1943], ["Si", 0.89, 0.5832, 0.0992], ["O", 0.3901, 0.6407, 0.3807], ["O", 0.9043, 0.4771, 0.775], ["Al", 0.1164, 0.9658, 0.0911], ["O", 0.4627, 0.6803, 0.8025], ["Al", 0.568, 0.3825, 0.9065], ["O", 0.6837, 0.9997, 0.5898], ["O", 0.3891, 0.4123, 0.2815], ["O", 0.0705, 0.102, 0.104], ["O", 0.1034, 0.6083, 0.7027], ["O", 0.2074, 0.106, 0.7117], ["Al", 0.6876, 0.6051, 0.2797], ["Al", 0.9738, 0.9486, 0.3205], ["Si", 0.8803, 0.3045, 0.344], ["Al", 0.7059, 0.3111, 0.5334], ["O", 0.7665, 0.2092, 0.6227], ["Al", 0.993, 0.1748, 0.9981], ["O", 0.0371, 0.2556, 0.6977], ["O", 0.4679, 0.3415, 0.7819], ["Si", 0.9524, 0.4407, 0.9103], ["O", 0.7654, 0.8371, 0.7107], ["O", 0.2982, 0.8586, 0.7887], ["O", 0.5482, 0.5348, 0.9098], ["Si", 0.6059, 0.03, 0.1261], ["Al", 0.0661, 0.7336, 0.2181], ["O", 0.967, 0.7039, 0.0872], ["O", 0.1739, 0.2044, 0.5133], ["Al", 0.4119, 0.7999, 0.7174], ["O", 0.0626, 0.1197, 0.8782], ["O", 0.925, 0.708, 0.8374]]}, "notes_on_the_results": {"known_limit": "Against 12 measured cases on GaN and SiC, ten of this method's conduction edges were within about 0.8 eV, as often high as low. MgO's was about 3 eV too low, and that of an oxide of Al and Ti 1.5 eV too high. So a change in the barrier for electrons between insulators was no better than predicting none. "}, "run_times": ["r²SCAN and HSE06 on the channel's crystal in our DFT code (8 atoms): 8 s on 16 vCPUs (Intel Xeon).", "melt, quench and vibrations of the glass with PET-MAD, 6 runs (116 atoms): 2,317 to 2,415 s each on 4 vCPUs (AMD EPYC).", "r²SCAN relaxation of the glass in our DFT code, 6 runs (116 atoms): 118 to 211 s each on 16 vCPUs (AMD EPYC, Intel Xeon).", "levels of the glass in our DFT code, once with HSE06 and twice with dielectric-dependent PBE0, 6 runs (116 atoms): 167 to 314 s each on 16 vCPUs (AMD EPYC, Intel Xeon).", "melt and quench of the insulator on the channel with PET-MAD, 10 runs (288 atoms): 636 to 1,595 s each on 16 vCPUs (AMD EPYC, Intel Xeon).", "r²SCAN relaxation of the stack in our DFT code, 10 runs (384 atoms): 119 to 288 s each on 16 vCPUs (AMD EPYC, Intel Xeon)."]}